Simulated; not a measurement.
{"material": "amorphous Ga₂Zr₂O₇ on GaN", "family": "amorphous insulators on GaN and silicon carbide", "design": {"channel": "GaN", "host": "Zr", "guest": "Ga", "share": 0.5, "nitrogen": 0}, "what": "one periodic stack of amorphous Ga₂Zr₂O₇ and GaN(0001), with two interfaces", "formula": "Ga140Zr20H18N120O79", "method": "Quenched from the melt with the learned potential PET-MAD, and partly relaxed in r²SCAN with the channel's inner planes held. The barriers use this stack's line-up, HSE06 edges for the channel, and dielectric-dependent PBE0 edges for the vibrating glass. The channel is two mirrored halves, whose backs are capped with hydrogen and face each other across a gap.", "check_against_measurements": {"summary": "Barriers for holes were compared with 18 photoemission values from three groups, mostly of simple oxides on GaN. A change of insulator within one group's values was 0.63 eV off, against 1.03 eV for predicting no change, but among the metal oxides alone it was hardly better than predicting no change. Barriers for electrons failed the same check (1.6 eV off, no better than no change), and oxynitrides, the interface's own dipole and the other properties are unchecked.", "properties": {"barrier for holes": {"bar": "missed, with an error in a change of 0.63 eV, where 0.5 was allowed and predicting no change gives 1.03", "least_change_taken_as_resolved": "0.65 eV"}}, "failed": {"barrier for electrons": "an error in a change of 1.63 eV, against a bar of 0.50 and 1.60 for predicting no change"}}, "known_limit": "Against 12 measured cases on GaN and SiC, ten of this method's conduction edges were within about 0.8 eV, as often high as low. MgO's was about 3 eV too low, and that of an oxide of Al and Ti 1.5 eV too high. So a change in the barrier for electrons between insulators was no better than predicting none.", "caveats": ["By our own rule, a cell is partly crystallised if its cations' strongest Bragg peak is over half a perfect crystal's. Glassy ones have 0.15 to 0.4 of it, and some lie between.", "The hybrid's gaps of these glasses can miss those of real films by about 2 eV either way. Silica's is 9.9 eV against a measured 8.9 (Afanas'ev and Stesmans, 2000), and MgO's barriers on GaN are 2.3 eV for holes and 0.1 for electrons, against a measured 1.2 and 2.8 (Supardan and colleagues, 2019)."], "against_photoemission": "This very pair wasn't compared. In the check's Ga₂O₃ on GaN, the insulator's conduction edge over the channel's valence edge is 0.38 eV below one group's measured value, and the barrier for holes is within 0.1 eV of one group's measured value. In the check's ZrO₂ on GaN, the insulator's conduction edge over the channel's valence edge is 0.32 eV below one group's measured value, and the barrier for holes is 0.75 eV above one group's measured value. This design may miss by another amount.", "quench_ps": 13.8, "partly_crystallised": false, "strongest_bragg_peak_of_the_cations": 0.234, "barriers_ev": {"electrons": 1.491, "holes": 1.004}, "r2scan_gap_at_one_k_point_ev": 2.276, "largest_force_left_ev_angstrom": 0.069, "structure_from_learned_potential": {"lattice_angstrom": [[9.567, 5.524, 0.0], [-9.567, 5.524, 0.0], [0.0, 0.0, 45.097]], "sites_fractional": [["Ga", 0.002, 0.4978, 0.6206], ["Ga", 0.1636, 0.8279, 0.6225], ["Ga", 0.9987, 0.9937, 0.6243], ["Ga", 0.1658, 0.3288, 0.6206], ["Ga", 0.3337, 0.6657, 0.621], ["Ga", 0.3337, 0.1631, 0.6218], ["Ga", 0.5023, 0.4984, 0.6235], ["Ga", 0.6645, 0.8313, 0.6241], ["Ga", 0.4998, 0.9967, 0.6196], ["Ga", 0.6663, 0.3313, 0.6209], ["Ga", 0.833, 0.665, 0.6225], ["Ga", 0.8329, 0.1613, 0.6202], ["N", 0.1671, 0.6648, 0.6071], ["N", 0.3303, 0.995, 0.6081], ["N", 0.1645, 0.1603, 0.6084], ["N", 0.335, 0.497, 0.6086], ["N", 0.5009, 0.8307, 0.607], ["N", 0.4992, 0.3326, 0.6075], ["N", 0.6657, 0.6656, 0.6091], ["N", 0.8326, 0.9937, 0.6085], ["N", 0.6684, 0.1662, 0.607], ["N", 0.8344, 0.4989, 0.6081], ["N", 0.9983, 0.8288, 0.6078], ["N", 0.9992, 0.329, 0.6071], ["Ga", 0.167, 0.667, 0.5643], ["Ga", 0.3323, 0.9991, 0.5646], ["Ga", 0.1659, 0.1649, 0.5649], ["Ga", 0.3342, 0.4998, 0.5648], ["Ga", 0.5007, 0.8329, 0.5643], ["Ga", 0.4996, 0.3337, 0.5645], ["Ga", 0.6664, 0.6668, 0.5653], ["Ga", 0.8333, 0.9982, 0.5651], ["Ga", 0.6672, 0.167, 0.564], ["Ga", 0.8336, 0.5004, 0.5646], ["Ga", 0.9999, 0.8329, 0.5649], ["Ga", 0.9999, 0.3328, 0.5641], ["N", 0.0, 0.5, 0.5504], ["N", 0.1667, 0.8333, 0.5504], ["N", 0.0, 0.0, 0.5504], ["N", 0.1667, 0.3333, 0.5504], ["N", 0.3333, 0.6667, 0.5504], ["N", 0.3333, 0.1667, 0.5504], ["N", 0.5, 0.5, 0.5504], ["N", 0.6667, 0.8333, 0.5504], ["N", 0.5, 0.0, 0.5504], ["N", 0.6667, 0.3333, 0.5504], ["N", 0.8333, 0.6667, 0.5504], ["N", 0.8333, 0.1667, 0.5504], ["Ga", 0.0, 0.5, 0.507], ["Ga", 0.1667, 0.8333, 0.507], ["Ga", 0.0, 0.0, 0.507], ["Ga", 0.1667, 0.3333, 0.507], ["Ga", 0.3333, 0.6667, 0.507], ["Ga", 0.3333, 0.1667, 0.507], ["Ga", 0.5, 0.5, 0.507], ["Ga", 0.6667, 0.8333, 0.507], ["Ga", 0.5, 0.0, 0.507], ["Ga", 0.6667, 0.3333, 0.507], ["Ga", 0.8333, 0.6667, 0.507], ["Ga", 0.8333, 0.1667, 0.507], ["N", 0.1667, 0.6667, 0.4928], ["N", 0.3333, 1.0, 0.4928], ["N", 0.1667, 0.1667, 0.4928], ["N", 0.3333, 0.5, 0.4928], ["N", 0.5, 0.8333, 0.4928], ["N", 0.5, 0.3333, 0.4928], ["N", 0.6667, 0.6667, 0.4928], ["N", 0.8333, 1.0, 0.4928], ["N", 0.6667, 0.1667, 0.4928], ["N", 0.8333, 0.5, 0.4928], ["N", 0.0, 0.8333, 0.4928], ["N", 1.0, 0.3333, 0.4928], ["Ga", 0.1667, 0.6667, 0.4494], ["Ga", 0.3333, 1.0, 0.4494], ["Ga", 0.1667, 0.1667, 0.4494], ["Ga", 0.3333, 0.5, 0.4494], ["Ga", 0.5, 0.8333, 0.4494], ["Ga", 0.5, 0.3333, 0.4494], ["Ga", 0.6667, 0.6667, 0.4494], ["Ga", 0.8333, 1.0, 0.4494], ["Ga", 0.6667, 0.1667, 0.4494], ["Ga", 0.8333, 0.5, 0.4494], ["Ga", 0.0, 0.8333, 0.4494], ["Ga", 1.0, 0.3333, 0.4494], ["N", 0.0, 0.5, 0.4352], ["N", 0.1667, 0.8333, 0.4352], ["N", 0.0, 0.0, 0.4352], ["N", 0.1667, 0.3333, 0.4352], ["N", 0.3333, 0.6667, 0.4352], ["N", 0.3333, 0.1667, 0.4352], ["N", 0.5, 0.5, 0.4352], ["N", 0.6667, 0.8333, 0.4352], ["N", 0.5, 0.0, 0.4352], ["N", 0.6667, 0.3333, 0.4352], ["N", 0.8333, 0.6667, 0.4352], ["N", 0.8333, 0.1667, 0.4352], ["Ga", 0.0, 0.5, 0.3918], ["Ga", 0.1667, 0.8333, 0.3918], ["Ga", 0.0, 0.0, 0.3918], ["Ga", 0.1667, 0.3333, 0.3918], ["Ga", 0.3333, 0.6667, 0.3918], ["Ga", 0.3333, 0.1667, 0.3918], ["Ga", 0.5, 0.5, 0.3918], ["Ga", 0.6667, 0.8333, 0.3918], ["Ga", 0.5, 0.0, 0.3918], ["Ga", 0.6667, 0.3333, 0.3918], ["Ga", 0.8333, 0.6667, 0.3918], ["Ga", 0.8333, 0.1667, 0.3918], ["N", 0.1667, 0.6667, 0.3776], ["N", 0.3333, 1.0, 0.3776], ["N", 0.1667, 0.1667, 0.3776], ["N", 0.3333, 0.5, 0.3776], ["N", 0.5, 0.8333, 0.3776], ["N", 0.5, 0.3333, 0.3776], ["N", 0.6667, 0.6667, 0.3776], ["N", 0.8333, 1.0, 0.3776], ["N", 0.6667, 0.1667, 0.3776], ["N", 0.8333, 0.5, 0.3776], ["N", 0.0, 0.8333, 0.3776], ["N", 1.0, 0.3333, 0.3776], ["H", 0.3333, 1.0, 0.355], ["H", 0.1667, 0.1667, 0.355], ["H", 0.3333, 0.5, 0.355], ["H", 0.5, 0.8333, 0.355], ["H", 0.6667, 0.6667, 0.355], ["H", 0.6667, 0.1667, 0.355], ["H", 0.8333, 0.5, 0.355], ["H", 0.0, 0.8333, 0.355], ["H", 1.0, 0.3333, 0.355], ["Ga", 0.0046, 0.5023, 1.0], ["Ga", 0.1693, 0.8344, 0.9988], ["Ga", 0.0095, 0.0062, 0.0], ["Ga", 0.172, 0.3366, 0.0011], ["Ga", 0.3372, 0.6709, 0.9973], ["Ga", 0.3403, 0.1727, 0.0004], ["Ga", 0.5069, 0.5043, 0.0012], ["Ga", 0.6673, 0.8341, 0.003], ["Ga", 0.5028, 0.0011, 0.9988], ["Ga", 0.671, 0.3375, 0.0025], ["Ga", 0.8408, 0.6708, 0.9999], ["Ga", 0.8338, 0.1693, 0.9999], ["N", 0.1704, 0.6685, 0.0138], ["N", 0.336, 0.0021, 0.0129], ["N", 0.1737, 0.1724, 0.0151], ["N", 0.339, 0.5062, 0.0136], ["N", 0.499, 0.8343, 0.0145], ["N", 0.5046, 0.3374, 0.0156], ["N", 0.6746, 0.6704, 0.0152], ["N", 0.8389, 0.0041, 0.0135], ["N", 0.6668, 0.1668, 0.0146], ["N", 0.8405, 0.5048, 0.0146], ["N", 0.0059, 0.838, 0.0141], ["N", 0.0021, 0.3342, 0.0137], ["Ga", 0.1676, 0.6671, 0.057], ["Ga", 0.3336, 0.0, 0.0568], ["Ga", 0.1678, 0.1674, 0.0578], ["Ga", 0.3344, 0.5018, 0.0572], ["Ga", 0.4986, 0.8329, 0.0575], ["Ga", 0.5002, 0.3337, 0.0582], ["Ga", 0.668, 0.6668, 0.058], ["Ga", 0.8348, 0.0011, 0.0573], ["Ga", 0.6662, 0.1659, 0.0577], ["Ga", 0.8348, 0.5012, 0.0577], ["Ga", 0.0011, 0.8339, 0.0573], ["Ga", 0.0001, 0.3335, 0.0574], ["N", 0.0, 0.5, 0.0718], ["N", 0.1667, 0.8333, 0.0718], ["N", 0.0, 0.0, 0.0718], ["N", 0.1667, 0.3333, 0.0718], ["N", 0.3333, 0.6667, 0.0718], ["N", 0.3333, 0.1667, 0.0718], ["N", 0.5, 0.5, 0.0718], ["N", 0.6667, 0.8333, 0.0718], ["N", 0.5, 0.0, 0.0718], ["N", 0.6667, 0.3333, 0.0718], ["N", 0.8333, 0.6667, 0.0718], ["N", 0.8333, 0.1667, 0.0718], ["Ga", 0.0, 0.5, 0.1152], ["Ga", 0.1667, 0.8333, 0.1152], ["Ga", 0.0, 0.0, 0.1152], ["Ga", 0.1667, 0.3333, 0.1152], ["Ga", 0.3333, 0.6667, 0.1152], ["Ga", 0.3333, 0.1667, 0.1152], ["Ga", 0.5, 0.5, 0.1152], ["Ga", 0.6667, 0.8333, 0.1152], ["Ga", 0.5, 0.0, 0.1152], ["Ga", 0.6667, 0.3333, 0.1152], ["Ga", 0.8333, 0.6667, 0.1152], ["Ga", 0.8333, 0.1667, 0.1152], ["N", 0.1667, 0.6667, 0.1294], ["N", 0.3333, 1.0, 0.1294], ["N", 0.1667, 0.1667, 0.1294], ["N", 0.3333, 0.5, 0.1294], ["N", 0.5, 0.8333, 0.1294], ["N", 0.5, 0.3333, 0.1294], ["N", 0.6667, 0.6667, 0.1294], ["N", 0.8333, 1.0, 0.1294], ["N", 0.6667, 0.1667, 0.1294], ["N", 0.8333, 0.5, 0.1294], ["N", 0.0, 0.8333, 0.1294], ["N", 1.0, 0.3333, 0.1294], ["Ga", 0.1667, 0.6667, 0.1728], ["Ga", 0.3333, 1.0, 0.1728], ["Ga", 0.1667, 0.1667, 0.1728], ["Ga", 0.3333, 0.5, 0.1728], ["Ga", 0.5, 0.8333, 0.1728], ["Ga", 0.5, 0.3333, 0.1728], ["Ga", 0.6667, 0.6667, 0.1728], ["Ga", 0.8333, 1.0, 0.1728], ["Ga", 0.6667, 0.1667, 0.1728], ["Ga", 0.8333, 0.5, 0.1728], ["Ga", 0.0, 0.8333, 0.1728], ["Ga", 1.0, 0.3333, 0.1728], ["N", 0.0, 0.5, 0.187], ["N", 0.1667, 0.8333, 0.187], ["N", 0.0, 0.0, 0.187], ["N", 0.1667, 0.3333, 0.187], ["N", 0.3333, 0.6667, 0.187], ["N", 0.3333, 0.1667, 0.187], ["N", 0.5, 0.5, 0.187], ["N", 0.6667, 0.8333, 0.187], ["N", 0.5, 0.0, 0.187], ["N", 0.6667, 0.3333, 0.187], ["N", 0.8333, 0.6667, 0.187], ["N", 0.8333, 0.1667, 0.187], ["Ga", 0.0, 0.5, 0.2304], ["Ga", 0.1667, 0.8333, 0.2304], ["Ga", 0.0, 0.0, 0.2304], ["Ga", 0.1667, 0.3333, 0.2304], ["Ga", 0.3333, 0.6667, 0.2304], ["Ga", 0.3333, 0.1667, 0.2304], ["Ga", 0.5, 0.5, 0.2304], ["Ga", 0.6667, 0.8333, 0.2304], ["Ga", 0.5, 0.0, 0.2304], ["Ga", 0.6667, 0.3333, 0.2304], ["Ga", 0.8333, 0.6667, 0.2304], ["Ga", 0.8333, 0.1667, 0.2304], ["N", 0.1667, 0.6667, 0.2446], ["N", 0.3333, 1.0, 0.2446], ["N", 0.1667, 0.1667, 0.2446], ["N", 0.3333, 0.5, 0.2446], ["N", 0.5, 0.8333, 0.2446], ["N", 0.5, 0.3333, 0.2446], ["N", 0.6667, 0.6667, 0.2446], ["N", 0.8333, 1.0, 0.2446], ["N", 0.6667, 0.1667, 0.2446], ["N", 0.8333, 0.5, 0.2446], ["N", 0.0, 0.8333, 0.2446], ["N", 1.0, 0.3333, 0.2446], ["H", 0.3333, 1.0, 0.2672], ["H", 0.1667, 0.1667, 0.2672], ["H", 0.3333, 0.5, 0.2672], ["H", 0.5, 0.8333, 0.2672], ["H", 0.6667, 0.6667, 0.2672], ["H", 0.6667, 0.1667, 0.2672], ["H", 0.8333, 0.5, 0.2672], ["H", 0.0, 0.8333, 0.2672], ["H", 1.0, 0.3333, 0.2672], ["O", 0.3851, 0.3459, 0.9129], ["O", 0.2553, 0.5194, 0.7667], ["O", 0.5432, 0.5172, 0.9611], ["O", 0.5666, 0.4813, 0.8582], ["O", 0.4287, 0.2074, 0.8337], ["O", 0.5754, 0.7032, 0.7421], ["O", 0.9934, 0.2544, 0.7825], ["O", 0.9877, 0.3505, 0.8581], ["O", 0.9814, 0.6081, 0.8594], ["Zr", 0.1468, 0.564, 0.8655], ["Ga", 0.4272, 0.4875, 0.884], ["O", 0.8462, 0.1547, 0.662], ["Zr", 0.238, 0.7476, 0.8011], ["O", 0.893, 0.5031, 0.9107], ["O", 0.7151, 0.4554, 0.7185], ["Ga", 0.988, 0.9545, 0.9257], ["O", 0.3308, 0.674, 0.6615], ["Ga", 0.2278, 0.2269, 0.9396], ["Zr", 0.312, 0.3102, 0.6882], ["O", 0.5799, 0.2413, 0.9143], ["O", 0.2711, 0.6714, 0.7143], ["O", 0.0942, 0.9684, 0.8399], ["Ga", 0.6734, 0.4936, 0.6811], ["Zr", 0.7737, 0.5279, 0.8739], ["Ga", 0.5246, 0.7771, 0.876], ["O", 0.2805, 0.3512, 0.8595], ["O", 0.1539, 0.3125, 0.662], ["O", 0.4233, 0.8153, 0.775], ["O", 0.548, 0.0559, 0.8533], ["Zr", 0.7864, 0.1805, 0.8556], ["O", 0.8051, 0.3485, 0.758], ["Ga", 0.4476, 0.6578, 0.772], ["O", 0.1731, 0.5444, 0.8192], ["O", 0.1217, 0.004, 0.7728], ["Zr", 0.8437, 0.8921, 0.8366], ["O", 0.7151, 0.3264, 0.8631], ["O", 0.7254, 0.0094, 0.7561], ["O", 0.3587, 0.6193, 0.8683], ["Ga", 0.0175, 0.8234, 0.7575], ["O", 0.2293, 0.774, 0.8461], ["O", 0.6165, 0.4386, 0.7891], ["O", 0.1056, 0.1275, 0.9078], ["Ga", 0.1965, 0.4907, 0.7289], ["O", 0.9956, 0.6233, 0.7084], ["O", 0.6801, 0.3538, 0.9621], ["Zr", 0.5178, 0.1577, 0.6888], ["O", 0.2527, 0.295, 0.8054], ["O", 0.3532, 0.1762, 0.6625], ["O", 0.3163, 0.6653, 0.9558], ["Ga", 0.005, 0.6659, 0.9358], ["O", 0.8046, 0.9001, 0.9184], ["Ga", 0.1524, 0.389, 0.7974], ["O", 0.6782, 0.5211, 0.9129], ["O", 0.5019, 0.9784, 0.9576], ["Zr", 0.4691, 0.4209, 0.8178], ["O", 0.8039, 0.1672, 0.9589], ["Zr", 0.0898, 0.8183, 0.8678], ["Zr", 0.9813, 0.8117, 0.691], ["Ga", 0.1733, 0.499, 0.9413], ["O", 0.6491, 0.8215, 0.9625], ["O", 0.168, 0.815, 0.9576], ["O", 0.8552, 0.7418, 0.8593], ["O", 0.0625, 0.0423, 0.9608], ["Zr", 0.2396, 0.0984, 0.8083], ["O", 0.6682, 0.8781, 0.8514], ["Zr", 0.5957, 0.3199, 0.7558], ["O", 0.8713, 0.8098, 0.734], ["O", 0.0143, 0.3757, 0.7158], ["O", 0.5112, 0.8871, 0.9058], ["O", 0.4139, 0.03, 0.7243], ["Ga", 0.7502, 0.8509, 0.7565], ["O", 0.3869, 0.2061, 0.7723], ["Ga", 0.1526, 0.6563, 0.6831], ["O", 0.0744, 0.7236, 0.7797], ["Zr", 0.68, 0.9838, 0.934], ["O", 0.7275, 0.1481, 0.8129], ["O", 0.689, 0.1698, 0.7056], ["O", 0.8159, 0.8507, 0.7942], ["O", 0.4539, 0.2786, 0.7157], ["O", 0.3643, 0.2085, 0.96], ["Ga", 0.5265, 0.0804, 0.8117], ["O", 0.1316, 0.8933, 0.7225], ["Ga", 0.9967, 0.3157, 0.6768], ["O", 0.0121, 0.8139, 0.91], ["Ga", 0.812, 0.1907, 0.7747], ["O", 0.554, 0.661, 0.9023], ["O", 0.1808, 0.3478, 0.9596], ["Ga", 0.8857, 0.4511, 0.7245], ["O", 0.7713, 0.1524, 0.9025], ["Zr", 0.7857, 0.3159, 0.9297], ["O", 0.6557, 0.3375, 0.6616], ["O", 0.3444, 0.4862, 0.7099], ["Ga", 0.5304, 0.3582, 0.9388], ["Ga", 0.6738, 0.0172, 0.682], ["O", 0.1781, 0.1813, 0.7162], ["O", 0.0274, 0.4857, 0.661], ["Zr", 0.686, 0.6831, 0.9354], ["Zr", 0.4812, 0.1643, 0.8751], ["O", 0.9941, 0.9541, 0.6639], ["O", 0.5758, 0.1287, 0.7714], ["O", 0.8628, 0.689, 0.9585], ["O", 0.8179, 0.6528, 0.6643], ["Zr", 0.2702, 0.0911, 0.7376], ["O", 0.5232, 0.0186, 0.6597], ["O", 0.6443, 0.8401, 0.6651], ["O", 0.5139, 0.5026, 0.6665], ["O", 0.1343, 0.7944, 0.6632], ["O", 0.1415, 0.4271, 0.9037], ["Zr", 0.0955, 0.2539, 0.8761], ["Zr", 0.4668, 0.696, 0.6949], ["O", 0.5474, 0.8895, 0.711], ["O", 0.333, 0.9677, 0.8047], ["O", 0.9308, 0.0974, 0.853], ["O", 0.4771, 0.5933, 0.806], ["Zr", 0.3309, 0.8643, 0.9269], ["Ga", 0.5323, 0.9699, 0.7466], ["O", 0.3134, 0.9899, 0.8946], ["O", 0.1743, 0.6973, 0.905], ["O", 0.0094, 0.4977, 0.9578]]}, "structure_after_r2scan": {"lattice_angstrom": [[9.567, 5.524, 0.0], [-9.567, 5.524, 0.0], [0.0, 0.0, 45.097]], "sites_fractional": [["Ga", 0.0027, 0.4997, 0.6207], ["Ga", 0.1633, 0.8292, 0.6232], ["Ga", 0.9989, 0.9942, 0.6251], ["Ga", 0.1655, 0.3302, 0.621], ["Ga", 0.3339, 0.6672, 0.6213], ["Ga", 0.3329, 0.1655, 0.6215], ["Ga", 0.5023, 0.5003, 0.6242], ["Ga", 0.6645, 0.832, 0.6238], ["Ga", 0.4992, 0.9983, 0.6191], ["Ga", 0.6667, 0.3331, 0.6215], ["Ga", 0.8332, 0.6666, 0.6235], ["Ga", 0.8338, 0.1639, 0.6204], ["N", 0.1677, 0.6667, 0.6073], ["N", 0.3296, 0.9969, 0.6081], ["N", 0.1638, 0.1619, 0.6085], ["N", 0.3351, 0.4981, 0.6089], ["N", 0.5007, 0.8321, 0.607], ["N", 0.4999, 0.3346, 0.6079], ["N", 0.666, 0.6662, 0.6092], ["N", 0.8335, 0.9959, 0.6088], ["N", 0.669, 0.1684, 0.607], ["N", 0.8345, 0.5005, 0.6085], ["N", 0.9983, 0.8297, 0.6082], ["N", 0.9999, 0.331, 0.6072], ["Ga", 0.1671, 0.6675, 0.5644], ["Ga", 0.3319, 0.9991, 0.5646], ["Ga", 0.1655, 0.1651, 0.565], ["Ga", 0.3343, 0.4998, 0.565], ["Ga", 0.5006, 0.8329, 0.5642], ["Ga", 0.4999, 0.3341, 0.5647], ["Ga", 0.6666, 0.6667, 0.5654], ["Ga", 0.8336, 0.9986, 0.5652], ["Ga", 0.6675, 0.1676, 0.564], ["Ga", 0.8335, 0.5007, 0.5649], ["Ga", 0.9997, 0.8329, 0.5652], ["Ga", 0.0, 0.3331, 0.5641], ["N", 0.0, 0.5, 0.5504], ["N", 0.1667, 0.8333, 0.5504], ["N", 0.0, 0.0, 0.5504], ["N", 0.1667, 0.3333, 0.5504], ["N", 0.3333, 0.6667, 0.5504], ["N", 0.3333, 0.1667, 0.5504], ["N", 0.5, 0.5, 0.5504], ["N", 0.6667, 0.8333, 0.5504], ["N", 0.5, 0.0, 0.5504], ["N", 0.6667, 0.3333, 0.5504], ["N", 0.8333, 0.6667, 0.5504], ["N", 0.8333, 0.1667, 0.5504], ["Ga", 0.0, 0.5, 0.507], ["Ga", 0.1667, 0.8333, 0.507], ["Ga", 0.0, 0.0, 0.507], ["Ga", 0.1667, 0.3333, 0.507], ["Ga", 0.3333, 0.6667, 0.507], ["Ga", 0.3333, 0.1667, 0.507], ["Ga", 0.5, 0.5, 0.507], ["Ga", 0.6667, 0.8333, 0.507], ["Ga", 0.5, 0.0, 0.507], ["Ga", 0.6667, 0.3333, 0.507], ["Ga", 0.8333, 0.6667, 0.507], ["Ga", 0.8333, 0.1667, 0.507], ["N", 0.1667, 0.6667, 0.4928], ["N", 0.3333, 1.0, 0.4928], ["N", 0.1667, 0.1667, 0.4928], ["N", 0.3333, 0.5, 0.4928], ["N", 0.5, 0.8333, 0.4928], ["N", 0.5, 0.3333, 0.4928], ["N", 0.6667, 0.6667, 0.4928], ["N", 0.8333, 1.0, 0.4928], ["N", 0.6667, 0.1667, 0.4928], ["N", 0.8333, 0.5, 0.4928], ["N", 0.0, 0.8333, 0.4928], ["N", 1.0, 0.3333, 0.4928], ["Ga", 0.1667, 0.6667, 0.4494], ["Ga", 0.3333, 1.0, 0.4494], ["Ga", 0.1667, 0.1667, 0.4494], ["Ga", 0.3333, 0.5, 0.4494], ["Ga", 0.5, 0.8333, 0.4494], ["Ga", 0.5, 0.3333, 0.4494], ["Ga", 0.6667, 0.6667, 0.4494], ["Ga", 0.8333, 1.0, 0.4494], ["Ga", 0.6667, 0.1667, 0.4494], ["Ga", 0.8333, 0.5, 0.4494], ["Ga", 0.0, 0.8333, 0.4494], ["Ga", 1.0, 0.3333, 0.4494], ["N", 0.0, 0.5, 0.4352], ["N", 0.1667, 0.8333, 0.4352], ["N", 0.0, 0.0, 0.4352], ["N", 0.1667, 0.3333, 0.4352], ["N", 0.3333, 0.6667, 0.4352], ["N", 0.3333, 0.1667, 0.4352], ["N", 0.5, 0.5, 0.4352], ["N", 0.6667, 0.8333, 0.4352], ["N", 0.5, 0.0, 0.4352], ["N", 0.6667, 0.3333, 0.4352], ["N", 0.8333, 0.6667, 0.4352], ["N", 0.8333, 0.1667, 0.4352], ["Ga", 0.0, 0.5, 0.3918], ["Ga", 0.1667, 0.8333, 0.3918], ["Ga", 0.0, 0.0, 0.3918], ["Ga", 0.1667, 0.3333, 0.3918], ["Ga", 0.3333, 0.6667, 0.3918], ["Ga", 0.3333, 0.1667, 0.3918], ["Ga", 0.5, 0.5, 0.3918], ["Ga", 0.6667, 0.8333, 0.3918], ["Ga", 0.5, 0.0, 0.3918], ["Ga", 0.6667, 0.3333, 0.3918], ["Ga", 0.8333, 0.6667, 0.3918], ["Ga", 0.8333, 0.1667, 0.3918], ["N", 0.1667, 0.6667, 0.3776], ["N", 0.3333, 1.0, 0.3776], ["N", 0.1667, 0.1667, 0.3776], ["N", 0.3333, 0.5, 0.3776], ["N", 0.5, 0.8333, 0.3776], ["N", 0.5, 0.3333, 0.3776], ["N", 0.6667, 0.6667, 0.3776], ["N", 0.8333, 1.0, 0.3776], ["N", 0.6667, 0.1667, 0.3776], ["N", 0.8333, 0.5, 0.3776], ["N", 0.0, 0.8333, 0.3776], ["N", 1.0, 0.3333, 0.3776], ["H", 0.3333, 1.0, 0.355], ["H", 0.1667, 0.1667, 0.355], ["H", 0.3333, 0.5, 0.355], ["H", 0.5, 0.8333, 0.355], ["H", 0.6667, 0.6667, 0.355], ["H", 0.6667, 0.1667, 0.355], ["H", 0.8333, 0.5, 0.355], ["H", 0.0, 0.8333, 0.355], ["H", 1.0, 0.3333, 0.355], ["Ga", 0.0001, 0.5012, 0.0001], ["Ga", 0.1654, 0.8328, 0.9988], ["Ga", 0.0053, 0.0043, 0.0002], ["Ga", 0.1675, 0.335, 0.0011], ["Ga", 0.3327, 0.6686, 0.9971], ["Ga", 0.3359, 0.1712, 0.0002], ["Ga", 0.5028, 0.5023, 0.0011], ["Ga", 0.663, 0.8317, 0.0025], ["Ga", 0.4981, 0.9986, 0.9984], ["Ga", 0.666, 0.3353, 0.0017], ["Ga", 0.8364, 0.6692, 0.9996], ["Ga", 0.8293, 0.1672, 0.999], ["N", 0.167, 0.6672, 0.0138], ["N", 0.3326, 0.001, 0.0128], ["N", 0.1698, 0.1709, 0.015], ["N", 0.3352, 0.5043, 0.0135], ["N", 0.4952, 0.8325, 0.0143], ["N", 0.5008, 0.3356, 0.0155], ["N", 0.6707, 0.6687, 0.015], ["N", 0.8345, 0.0025, 0.0132], ["N", 0.6632, 0.1652, 0.0141], ["N", 0.8353, 0.5025, 0.0143], ["N", 0.002, 0.8359, 0.014], ["N", 0.9974, 0.3324, 0.0136], ["Ga", 0.1673, 0.667, 0.057], ["Ga", 0.3333, 0.9999, 0.0567], ["Ga", 0.1674, 0.1674, 0.0578], ["Ga", 0.3339, 0.5016, 0.0571], ["Ga", 0.498, 0.8328, 0.0574], ["Ga", 0.4998, 0.3335, 0.058], ["Ga", 0.6677, 0.6667, 0.0579], ["Ga", 0.8341, 0.0009, 0.0571], ["Ga", 0.6657, 0.1657, 0.0573], ["Ga", 0.834, 0.5009, 0.0575], ["Ga", 0.0005, 0.8335, 0.0572], ["Ga", 0.9992, 0.3331, 0.0572], ["N", 0.0, 0.5, 0.0718], ["N", 0.1667, 0.8333, 0.0718], ["N", 0.0, 0.0, 0.0718], ["N", 0.1667, 0.3333, 0.0718], ["N", 0.3333, 0.6667, 0.0718], ["N", 0.3333, 0.1667, 0.0718], ["N", 0.5, 0.5, 0.0718], ["N", 0.6667, 0.8333, 0.0718], ["N", 0.5, 0.0, 0.0718], ["N", 0.6667, 0.3333, 0.0718], ["N", 0.8333, 0.6667, 0.0718], ["N", 0.8333, 0.1667, 0.0718], ["Ga", 0.0, 0.5, 0.1152], ["Ga", 0.1667, 0.8333, 0.1152], ["Ga", 0.0, 0.0, 0.1152], ["Ga", 0.1667, 0.3333, 0.1152], ["Ga", 0.3333, 0.6667, 0.1152], ["Ga", 0.3333, 0.1667, 0.1152], ["Ga", 0.5, 0.5, 0.1152], ["Ga", 0.6667, 0.8333, 0.1152], ["Ga", 0.5, 0.0, 0.1152], ["Ga", 0.6667, 0.3333, 0.1152], ["Ga", 0.8333, 0.6667, 0.1152], ["Ga", 0.8333, 0.1667, 0.1152], ["N", 0.1667, 0.6667, 0.1294], ["N", 0.3333, 1.0, 0.1294], ["N", 0.1667, 0.1667, 0.1294], ["N", 0.3333, 0.5, 0.1294], ["N", 0.5, 0.8333, 0.1294], ["N", 0.5, 0.3333, 0.1294], ["N", 0.6667, 0.6667, 0.1294], ["N", 0.8333, 1.0, 0.1294], ["N", 0.6667, 0.1667, 0.1294], ["N", 0.8333, 0.5, 0.1294], ["N", 0.0, 0.8333, 0.1294], ["N", 1.0, 0.3333, 0.1294], ["Ga", 0.1667, 0.6667, 0.1728], ["Ga", 0.3333, 1.0, 0.1728], ["Ga", 0.1667, 0.1667, 0.1728], ["Ga", 0.3333, 0.5, 0.1728], ["Ga", 0.5, 0.8333, 0.1728], ["Ga", 0.5, 0.3333, 0.1728], ["Ga", 0.6667, 0.6667, 0.1728], ["Ga", 0.8333, 1.0, 0.1728], ["Ga", 0.6667, 0.1667, 0.1728], ["Ga", 0.8333, 0.5, 0.1728], ["Ga", 0.0, 0.8333, 0.1728], ["Ga", 1.0, 0.3333, 0.1728], ["N", 0.0, 0.5, 0.187], ["N", 0.1667, 0.8333, 0.187], ["N", 0.0, 0.0, 0.187], ["N", 0.1667, 0.3333, 0.187], ["N", 0.3333, 0.6667, 0.187], ["N", 0.3333, 0.1667, 0.187], ["N", 0.5, 0.5, 0.187], ["N", 0.6667, 0.8333, 0.187], ["N", 0.5, 0.0, 0.187], ["N", 0.6667, 0.3333, 0.187], ["N", 0.8333, 0.6667, 0.187], ["N", 0.8333, 0.1667, 0.187], ["Ga", 0.0, 0.5, 0.2304], ["Ga", 0.1667, 0.8333, 0.2304], ["Ga", 0.0, 0.0, 0.2304], ["Ga", 0.1667, 0.3333, 0.2304], ["Ga", 0.3333, 0.6667, 0.2304], ["Ga", 0.3333, 0.1667, 0.2304], ["Ga", 0.5, 0.5, 0.2304], ["Ga", 0.6667, 0.8333, 0.2304], ["Ga", 0.5, 0.0, 0.2304], ["Ga", 0.6667, 0.3333, 0.2304], ["Ga", 0.8333, 0.6667, 0.2304], ["Ga", 0.8333, 0.1667, 0.2304], ["N", 0.1667, 0.6667, 0.2446], ["N", 0.3333, 1.0, 0.2446], ["N", 0.1667, 0.1667, 0.2446], ["N", 0.3333, 0.5, 0.2446], ["N", 0.5, 0.8333, 0.2446], ["N", 0.5, 0.3333, 0.2446], ["N", 0.6667, 0.6667, 0.2446], ["N", 0.8333, 1.0, 0.2446], ["N", 0.6667, 0.1667, 0.2446], ["N", 0.8333, 0.5, 0.2446], ["N", 0.0, 0.8333, 0.2446], ["N", 1.0, 0.3333, 0.2446], ["H", 0.3333, 1.0, 0.2672], ["H", 0.1667, 0.1667, 0.2672], ["H", 0.3333, 0.5, 0.2672], ["H", 0.5, 0.8333, 0.2672], ["H", 0.6667, 0.6667, 0.2672], ["H", 0.6667, 0.1667, 0.2672], ["H", 0.8333, 0.5, 0.2672], ["H", 0.0, 0.8333, 0.2672], ["H", 1.0, 0.3333, 0.2672], ["O", 0.3692, 0.349, 0.9139], ["O", 0.2544, 0.5496, 0.7695], ["O", 0.5358, 0.5128, 0.9611], ["O", 0.5549, 0.4817, 0.8582], ["O", 0.3933, 0.2049, 0.8409], ["O", 0.5626, 0.7147, 0.7451], ["O", 0.0128, 0.2815, 0.7774], ["O", 0.9714, 0.3407, 0.8569], ["O", 0.9647, 0.5998, 0.86], ["Zr", 0.1276, 0.5533, 0.8667], ["Ga", 0.4118, 0.4828, 0.8837], ["O", 0.8427, 0.1623, 0.6624], ["Zr", 0.2148, 0.7429, 0.803], ["O", 0.875, 0.4899, 0.9104], ["O", 0.7129, 0.4588, 0.7199], ["Ga", 0.9776, 0.9483, 0.9261], ["O", 0.3296, 0.6733, 0.6617], ["Ga", 0.2151, 0.2231, 0.9395], ["Zr", 0.3098, 0.3158, 0.6897], ["O", 0.56, 0.2308, 0.9128], ["O", 0.2689, 0.6744, 0.7144], ["O", 0.0765, 0.961, 0.8396], ["Ga", 0.6738, 0.4978, 0.6823], ["Zr", 0.7559, 0.5156, 0.8732], ["Ga", 0.5126, 0.7706, 0.875], ["O", 0.2572, 0.3526, 0.8601], ["O", 0.1532, 0.3167, 0.6626], ["O", 0.4313, 0.8259, 0.7904], ["O", 0.5382, 0.0408, 0.8482], ["Zr", 0.7729, 0.1738, 0.8532], ["O", 0.8015, 0.3456, 0.7583], ["Ga", 0.4484, 0.6748, 0.7774], ["O", 0.1566, 0.5416, 0.8209], ["O", 0.1142, 0.0208, 0.7736], ["Zr", 0.8339, 0.8847, 0.8353], ["O", 0.6982, 0.3147, 0.8612], ["O", 0.7412, 0.0254, 0.7529], ["O", 0.3407, 0.6163, 0.8702], ["Ga", 0.9887, 0.8364, 0.7633], ["O", 0.2101, 0.769, 0.8471], ["O", 0.6219, 0.4364, 0.7915], ["O", 0.0963, 0.1192, 0.9076], ["Ga", 0.1943, 0.4975, 0.7318], ["O", 0.9936, 0.627, 0.7083], ["O", 0.6643, 0.3424, 0.9612], ["Zr", 0.5025, 0.1601, 0.6874], ["O", 0.2492, 0.298, 0.8054], ["O", 0.3496, 0.181, 0.6623], ["O", 0.3061, 0.6597, 0.9556], ["Ga", 0.993, 0.6565, 0.9356], ["O", 0.7946, 0.8948, 0.9182], ["Ga", 0.1594, 0.4001, 0.799], ["O", 0.664, 0.5122, 0.9123], ["O", 0.4909, 0.9704, 0.9573], ["Zr", 0.4631, 0.4118, 0.818], ["O", 0.7924, 0.1594, 0.9579], ["Zr", 0.0701, 0.8114, 0.8678], ["Zr", 0.9826, 0.8169, 0.6931], ["Ga", 0.1595, 0.494, 0.9411], ["O", 0.6396, 0.8151, 0.9623], ["O", 0.1598, 0.8132, 0.9578], ["O", 0.8425, 0.7366, 0.8586], ["O", 0.0516, 0.0388, 0.9608], ["Zr", 0.2316, 0.0944, 0.8104], ["O", 0.6513, 0.8545, 0.8481], ["Zr", 0.593, 0.3205, 0.7578], ["O", 0.8604, 0.814, 0.732], ["O", 0.0142, 0.3848, 0.7164], ["O", 0.5002, 0.8823, 0.9048], ["O", 0.4054, 0.0331, 0.7221], ["Ga", 0.744, 0.8572, 0.7546], ["O", 0.3865, 0.212, 0.774], ["Ga", 0.1498, 0.658, 0.6834], ["O", 0.0535, 0.7336, 0.7827], ["Zr", 0.6685, 0.9753, 0.9332], ["O", 0.7315, 0.1221, 0.81], ["O", 0.6748, 0.1612, 0.7068], ["O", 0.8319, 0.849, 0.79], ["O", 0.4508, 0.2833, 0.7161], ["O", 0.3526, 0.2053, 0.9598], ["Ga", 0.5156, 0.0144, 0.806], ["O", 0.1208, 0.8956, 0.7262], ["Ga", 0.9975, 0.3208, 0.6777], ["O", 0.9965, 0.8049, 0.9102], ["Ga", 0.828, 0.1989, 0.7745], ["O", 0.5453, 0.6583, 0.9016], ["O", 0.168, 0.3435, 0.9598], ["Ga", 0.8853, 0.4596, 0.7261], ["O", 0.7521, 0.1412, 0.9006], ["Zr", 0.7659, 0.3031, 0.9284], ["O", 0.654, 0.3403, 0.6625], ["O", 0.3394, 0.4872, 0.7127], ["Ga", 0.5159, 0.3513, 0.9376], ["Ga", 0.6701, 0.0169, 0.6797], ["O", 0.1746, 0.181, 0.7163], ["O", 0.0278, 0.4888, 0.661], ["Zr", 0.675, 0.6756, 0.9348], ["Zr", 0.4658, 0.1378, 0.8735], ["O", 0.9961, 0.9576, 0.6646], ["O", 0.5678, 0.1225, 0.7705], ["O", 0.8524, 0.6827, 0.9583], ["O", 0.817, 0.6561, 0.6652], ["Zr", 0.2634, 0.0919, 0.7392], ["O", 0.5217, 0.0247, 0.6591], ["O", 0.6414, 0.8405, 0.6644], ["O", 0.5117, 0.5056, 0.6675], ["O", 0.1375, 0.7998, 0.6639], ["O", 0.1138, 0.4137, 0.9043], ["Zr", 0.0762, 0.2439, 0.8768], ["Zr", 0.4603, 0.6958, 0.6958], ["O", 0.5479, 0.8921, 0.7097], ["O", 0.3188, 0.9685, 0.805], ["O", 0.9125, 0.0841, 0.8532], ["O", 0.473, 0.5853, 0.8074], ["Zr", 0.318, 0.8521, 0.9273], ["Ga", 0.5748, 0.0261, 0.7375], ["O", 0.2969, 0.9721, 0.8941], ["O", 0.1546, 0.6822, 0.9071], ["O", 0.0, 0.497, 0.9581]]}, "definitions": "The barrier for holes is the channel's valence edge less the insulator's, and that for electrons is the insulator's conduction edge less the channel's. By our own rule, the glass's valence edge passes over one filled level for every 20 anions, which in oxides usually puts it 0.2 to 0.7 eV under the highest, and with nitrogen can put it further. Its conduction edge passes over up to as many empty levels that are spread over fewer than ten atoms.", "run_times": ["r²SCAN and HSE06 on the channel's crystal (4 atoms): 11 s on 16 vCPUs (Intel Xeon).", "melt, quench and vibrations of the glass with PET-MAD, 6 runs (110 atoms): 1,661 to 1,994 s each on 4 vCPUs (AMD EPYC).", "r²SCAN relaxation of the glass in the DFT code, 6 runs (110 atoms): 145 to 671 s each on 16 vCPUs (AMD EPYC, Intel Xeon).", "levels of the glass in the DFT code, once with HSE06 and twice with dielectric-dependent PBE0, 6 runs (110 atoms): 253 to 833 s each on 16 vCPUs (AMD EPYC, Intel Xeon).", "melt and quench of the insulator on the channel with PET-MAD, 10 runs (287 atoms): 957 to 2,162 s each on 16 vCPUs (AMD EPYC).", "r²SCAN relaxation of the stack in the DFT code, 10 runs (377 atoms): 324 to 609 s each on 16 vCPUs (AMD EPYC, Intel Xeon)."]}